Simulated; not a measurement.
{"formula": "MgAg6In", "space_group": "Amm2", "property": "relaxed structure and formation energy", "method": {"name": "r²SCAN", "program": "dft", "known_error": "On alloys and other crystals with few anions or none in our tests, it missed measured formation enthalpies by 0.05 eV per atom and volumes by 1.5% on average. Its competing phases and elements may have used any of our builds. Put on one zero, their energies agreed within 0.13 meV per atom in nine of ten, but about one magnetic run in fifty ended in another state."}, "notes": ["A learned potential took the relaxation's first steps, and DFT finished it. No distortion of lower symmetry was looked for, except any that an order of spins or orbitals brings, so the crystal may be unstable against one.", "The hull is built from a list of measured and predicted phases of these elements, in the same method. Most of those were relaxed by a learned potential and then loosely by DFT, which in a few left the potential's cell as it was.", "In our tests the cohesive energies of 22 transition metals missed by 0.4 eV per atom on average, and a compound carries its elements' errors in proportion.", "The states at the Fermi level are averaged over about 0.1 eV.", "A label such as Ag1 counts that element's sites, in the structure's order.", "The formation energy is relative to hcp Mg, fcc Ag and tetragonal In."], "caution": "Some of these results are doubtful; see the notes after them.", "values": {"formation_energy_eV_per_atom": -0.085, "energy_above_hull_meV_per_atom": 7, "cohesive_energy_eV_per_atom": 2.75, "band_gap_eV": 0.0, "states_at_fermi_level_per_eV_per_atom": 0.3, "unenhanced_sommerfeld_coefficient_mJ_per_K2_per_mol_of_atoms": 0.72, "density_g_per_cm3": 9.13, "volume_Å3_per_atom": 17.88, "magnetic_order": "none", "dimensions_of_bonding": 3, "is_polar": true, "nearest_neighbours_Å": {"Ag–Ag": 2.87, "Ag–In": 2.9, "Mg–Ag": 2.9}, "neighbours": {"Mg": "12 Ag at 2.90 to 2.96 Å [anticuboctahedron]", "Ag1": "2 Mg at 2.90 Å, 8 Ag (2 at 2.92, 4 at 2.93 and 2 at 2.99 Å) and 2 In at 2.93 Å [anticuboctahedron]", "Ag2": "2 In at 2.90 Å, 2 Mg at 2.92 Å and 8 Ag (4 at 2.94, 2 at 2.95 and 2 at 2.96 Å) [anticuboctahedron]", "Ag3": "8 Ag at 2.87 to 2.99 Å, 2 In at 2.95 Å and 2 Mg at 2.95 and 2.96 Å [anticuboctahedron]", "Ag4": "8 Ag at 2.90 to 2.96 Å, 2 Mg at 2.94 Å and 2 In at 2.96 Å [anticuboctahedron]", "In": "12 Ag at 2.90 to 2.96 Å [anticuboctahedron]"}, "lowest_mixture_of_other_formulas": [{"formula": "Ag3In", "space_group": "Pmmn", "share_of_atoms": 0.5, "formation_energy_eV_per_atom": -0.054, "structure_is_by_analogy": true}, {"formula": "MgAg3", "space_group": "Cmcm", "share_of_atoms": 0.5, "formation_energy_eV_per_atom": -0.13, "structure_is_by_analogy": true}], "energy_above_that_mixture_meV_per_atom": 7}, "structure": {"cell": {"a": 4.788, "b": 5.801, "c": 10.302}, "sites": [["Mg", "2a", 0, 0, 0], ["Ag", "2a", 0, 0, 0.4976], ["Ag", "2b", 0.5, 0, 0.162], ["Ag", "4d", 0, 0.2474, 0.251], ["Ag", "4e", 0.5, 0.2499, 0.9122], ["In", "2b", 0.5, 0, 0.6622]], "relaxed_in": "r²SCAN", "before_relaxation": {"source": "a calculated one from the Alexandria database", "space_group": "Amm2", "cell": {"a": 4.849, "b": 6.135, "c": 9.929}, "sites": [["Mg", "2a", 0, 0, 0], ["Ag", "2a", 0, 0, 0.499], ["Ag", "2b", 0.5, 0, 0.1788], ["Ag", "4d", 0, 0.2459, 0.2511], ["Ag", "4e", 0.5, 0.249, 0.9292], ["In", "2b", 0.5, 0, 0.6791]]}}, "notes_on_the_results": {"notes": ["Another structure of this formula, one from Alexandria in space group P4/mmm, lies 2 meV per atom below the crystal, which counts as a tie, and has nearly the same volume.", "No lower state came from starting with parallel spins."]}, "run_times": {"relaxation_and_ground_state": ["The learned potential PET-MAD, first guess at the structure, which DFT may not use (8 atoms): 11 s on 4 vCPUs (AMD EPYC).", "r²SCAN single point, 4 runs (8 atoms): from 23 s (72 k-points, spin-polarised) to 35 s (252 k-points, spin-polarised, light settings) on 4 vCPUs (Intel Xeon), summing to 1.8 min.", "r²SCAN relaxation, 3 runs (8 atoms): from 7 s (256 k-points, 4 steps) to 48 s (640 k-points, 7 steps) on 16 vCPUs, summing to 81 s.", "r²SCAN single point with band energies (8 atoms, 336 k-points, bands at 266 k-points): 31 s on 16 vCPUs (Intel Xeon).", "Together these used 38 vCPU-minutes."]}}